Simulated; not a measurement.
{"material": "amorphous Si₆₀B₂₆Al₁₄ oxide", "nominal_atomic_percent": {"Al": 5.0, "B": 9.29, "O": 64.29, "Si": 21.43}, "how_its_cells_were_made": "The learned potential PET-MAD-S 1.6 cooled 6 melts of about 98 atoms (starting temperature 4100 to 4500 K) at 110 to 120 K/ps, with its pressure corrected to DFT's, to 45% of their starting temperature, and then to 300 K in a few ps. VASP, in r²SCAN+rVV10 without spin, then relaxed each glass's atoms and volume at 0 K. Springs kept the hot anions from pairing. So fast a quench leaves more disorder than a real glass has, and the composition may really crystallise or unmix.", "cell": "Number 4 of 6. One cell's values scatter about the glass's.", "atoms_in_the_cell": {"Al": 5, "B": 9, "O": 63, "Si": 21}, "structure": {"method": "A learned potential's quench, last relaxed in r²SCAN+rVV10 by our DFT code.", "cubic_cell_side_angstrom": 11.183, "positions_angstrom": {"Al": [[0.48, 10.53, 10.16], [10.72, 10.18, 1.51], [2.19, 6.04, 0.96], [3.93, 7.15, 9.67], [10.51, 5.65, 4.03]], "B": [[5.41, 1.29, 2.09], [5.07, 0.69, 10.3], [0.13, 0.52, 3.23], [3.32, 0.22, 1.85], [7.66, 8.99, 7.19], [6.2, 4.43, 5.08], [8.87, 7.52, 10.32], [1.62, 4.23, 3.31], [8.08, 0.91, 4.75]], "O": [[9.47, 6.28, 2.8], [5.4, 10.63, 10.81], [3.36, 10.16, 1.28], [2.46, 3.15, 3.46], [6.04, 1.66, 10.26], [0.61, 1.36, 4.2], [2.74, 4.69, 0.11], [7.82, 7.76, 6.55], [10.41, 7.78, 7.05], [5.02, 1.51, 7.09], [3.84, 0.89, 9.84], [6.44, 9.44, 7.58], [7.91, 7.08, 11.18], [5.07, 7.52, 3.63], [2.23, 5.47, 2.75], [8.78, 9.77, 7.38], [3.2, 1.25, 5.2], [2.47, 0.45, 2.87], [5.63, 8.76, 1.41], [1.03, 9.56, 0.53], [4.11, 8.56, 8.68], [8.71, 8.77, 9.78], [8.22, 3.42, 1.79], [0.64, 4.91, 9.67], [7.51, 8.03, 3.04], [0.08, 9.72, 8.71], [0.51, 6.94, 4.22], [5.31, 5.44, 5.28], [6.95, 4.35, 3.93], [8.52, 2.49, 10.48], [7.13, 4.62, 10.91], [9.51, 8.41, 4.57], [8.08, 0.15, 9.47], [6.11, 0.11, 2.17], [8.18, 1.93, 3.86], [9.81, 4.58, 0.14], [0.52, 6.35, 0.7], [5.88, 2.44, 2.59], [7.37, 2.24, 8.07], [2.97, 7.61, 0.15], [6.34, 3.49, 6.04], [4.09, 10.3, 6.63], [9.48, 5.84, 5.44], [1.29, 0.84, 10.0], [2.5, 3.13, 9.16], [3.02, 6.78, 4.87], [6.1, 6.21, 1.59], [2.49, 0.99, 7.66], [10.95, 0.71, 1.97], [7.21, 0.94, 5.8], [2.23, 8.02, 2.49], [9.97, 6.82, 9.96], [11.17, 10.29, 3.55], [7.76, 10.13, 0.65], [4.17, 1.24, 1.51], [0.35, 4.28, 3.69], [10.94, 10.13, 6.12], [8.88, 10.99, 4.57], [9.8, 8.8, 1.91], [4.92, 7.83, 6.27], [3.01, 5.84, 8.99], [5.47, 6.6, 10.22], [10.11, 10.62, 11.02]], "Si": [[7.5, 1.66, 9.56], [6.48, 2.06, 6.74], [9.09, 7.8, 2.9], [10.12, 10.0, 4.76], [2.43, 8.86, 1.09], [10.84, 5.66, 10.72], [10.38, 9.36, 7.46], [8.62, 10.22, 10.48], [3.7, 0.68, 6.65], [1.97, 6.91, 3.67], [8.42, 3.8, 0.24], [6.1, 7.59, 2.42], [6.59, 6.12, 0.03], [9.29, 7.3, 6.0], [2.26, 4.63, 9.73], [2.5, 1.52, 9.2], [4.63, 6.87, 5.04], [4.86, 9.03, 7.34], [7.32, 3.04, 3.05], [2.21, 1.63, 3.99], [6.19, 10.19, 0.96]]}}, "density": {"method": "The volume that VASP's r²SCAN+rVV10 gave after the learned potential's quench.", "known_error": "It was 4% from the measured density (root mean square) in 45 oxide glasses and dense films.", "g_per_cm3": 2.17}, "thermal_conductivity": {"method": "Calculated by the harmonic theory of Allen and Feldman, in r²SCAN+rVV10 without spin, by our plane-wave PAW DFT code. That relaxed the cell's atoms again at its volume, to 0.003 eV/Å, and found its force constants by perturbation theory, at 500 eV and Γ. They were interpolated to 4×4×4 wavevectors, with the long-ranged forces of the Born charges. A mode's diffusivity sums its couplings to the others by the heat flux, and we gave that sum's delta function a Gaussian's standard deviation of 1.6 meV, which is four spacings of the lower half of the modes. The modes have Bose–Einstein statistics, and the structure is frozen at every temperature. Anharmonicity, the long free paths of sound waves, any electrons' heat and a film's interfaces are left out.", "known_error": "It usually reads low, and it failed its check on films. For about 55 bulk oxide glasses at room temperature, it gave a median 0.8 of the measured value, and 0.65 to 1.1 for eight in ten. About a quarter of those were measured as diffusivities, which we multiplied by our own heat capacities. For 19 oxide and nitride films the median was 0.8 too, but that range was 0.5 to 1.6, and it predicted the changes between one laboratory's films no better than assuming none. In–Zn and In–Ga–Zn oxides read 0.45 to 0.75, and no oxide of Hf or Zr could be checked. Other temperatures are nearly unchecked, and the cold values can be much lower still, as Si₃N₄'s was at 100 K.", "at_300_k_w_per_m_k": 0.819, "along_x_y_and_z_at_300_k_w_per_m_k": [0.82, 0.909, 0.728], "by_temperature_w_per_m_k": {"100 K": 0.405, "150 K": 0.563, "200 K": 0.675, "250 K": 0.757, "300 K": 0.819, "400 K": 0.904, "500 K": 0.957, "600 K": 0.993}}, "dielectric_response": {"method": "Perturbation theory in r²SCAN+rVV10 by our DFT code, on a shifted 2×2×2 mesh, with the ions' part from the harmonic modes at Γ. One soft mode can dominate that part in a cell.", "known_error": "These weren't themselves checked against measurements. In 356 oxide cells both constants were a median 2% above those of a method in VASP, whose static constant erred by about 25% against measured oxides. That one was 1.6 to 1.8 times too high for five of nine films with much La or Zr, and only 0.4 to 0.6 of the four highest measured constants, those of Nb₂O₅, SrTa₂O₆, LaLuO₃ and a bismuth borate.", "electronic_dielectric_constant": 2.17, "static_dielectric_constant": 4.07, "mean_born_charges_e": {"Al": 2.63, "B": 2.2, "O": -1.6, "Si": 3.22}}, "run_times": ["r²SCAN+rVV10 relaxation, perturbation theory with a field and Allen–Feldman sums in our DFT code (98 atoms): 392 s on 16 vCPUs (AMD EPYC)."]}